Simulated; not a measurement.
{"formula": "Pb4CdTe5", "space_group": "I4/mmm", "property": "effective masses", "method": {"name": "r²SCAN+rVV10 without spin–orbit coupling or phonons, as the bare bands' conductivity masses, averaged over each edge's carriers at 300 K", "program": "The DFT code and BoltzTraP2 26.3.1"}, "notes": ["A carrier's mass is the harmonic mean over directions.", "The distance to the next band is the least at one k-point, among the states within 0.1 eV of the edge.", "Spin–orbit coupling on its heavy atoms can change the masses markedly.", "Coordinates of k are in the reciprocal axes of the conventional cell.", "The remaining notes are on the crystal's structure and ground state.", "The ground state's two gaps alone don't show whether spin–orbit coupling has inverted the bands.", "Without spin–orbit coupling, the gap in r²SCAN+rVV10 of a compound of Pb, Bi or Po can be far wider than the real one, as it is in PbTe and Bi₂Te₃.", "With spin–orbit coupling a gap in r²SCAN+rVV10 is usually too narrow, unless the bands are inverted, so it needn't be nearer the real one than the gap without."], "caution": "Some of these results are doubtful; see the notes after them.", "structure": {"cell": {"a": 4.549, "c": 31.856}, "sites": [["Pb", "4e", 0, 0, 0.1988], ["Pb", "4e", 0, 0, 0.4022], ["Cd", "2a", 0, 0, 0], ["Te", "2b", 0, 0, 0.5], ["Te", "4e", 0, 0, 0.0937], ["Te", "4e", 0, 0, 0.2994]], "relaxed_in": "r²SCAN+rVV10", "starting_structure": "a calculated one from the Alexandria database"}, "values": {"electron_mass_mₑ": 0.18, "electron_masses_by_direction_mₑ": {"in the ab plane": 0.33, "along c": 0.095}, "electron_density_of_states_mass_mₑ": 0.21, "effective_density_of_conduction_states_at_300_K_per_cm3": 2.4e+18, "conduction_bottom_at": "zone-boundary point k = (0, 0, 1)", "distance_to_the_next_conduction_band_eV": 2.29, "hole_mass_mₑ": 0.2, "hole_masses_by_direction_mₑ": {"in the ab plane": 0.29, "along c": 0.12}, "hole_density_of_states_mass_mₑ": 1.1, "effective_density_of_valence_states_at_300_K_per_cm3": 3e+19, "valence_top_at": "near k = (0.19, 0.19, 0)", "distance_to_the_next_valence_band_eV": 0.06}, "ground_state": {"method": "r²SCAN+rVV10", "program": "dft", "energy_above_hull_meV_per_atom": 39, "magnetic_order": "none"}, "notes_on_the_results": {"notes": ["Spin–orbit coupling may invert these bands, which would make these masses false."], "on_the_method": {"known_error": "Spin–orbit coupling takes much of this crystal's gap, so these masses can be far off, which our tests don't cover."}}, "run_times": {"this_property": ["r²SCAN+rVV10 single point with band energies (10 atoms, 81 k-points, bands at 30 k-points): 27 s on 4 vCPUs (Intel Xeon).", "r²SCAN+rVV10 single point with band energies, 5 runs (10 atoms, 81 k-points): from 16 s to 54 s (both of those: bands at 320 k-points) on 16 vCPUs (Intel Xeon), summing to 2.5 min.", "BoltzTraP2, band interpolation and Boltzmann transport (10 atoms, 5 bands, 681 irreducible k-points): 25 s on 4 vCPUs (Intel Xeon).", "Together these used 44 vCPU-minutes."]}}